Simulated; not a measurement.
{"formula": "Pd9Te4", "space_group": "P2_1/c", "property": "surface energy and work function", "of": {"face": "(0 1 0)", "terminations": ["Pd, with Pd at 0.12 Å, Pd at 0.41 Å, Pd at 0.50 Å and Pd at 0.72 Å beneath it as cut", "Pd, with 2 Pd at 0.98 Å beneath it as cut"]}, "method": {"name": "r²SCAN on a slab", "program": "dft"}, "notes": ["The cut parts a slightly buckled plane of atoms, and a face that ends in the whole plane can have very different values.", "The slab's two sides differ, so its energy and stress are their means, and any pair of numbers is in the order of the terminations.", "The slab is bare and stoichiometric. A learned potential (PET-OMat) chose its cut and starting positions, from which r²SCAN relaxed it, with its middle held.", "The values leave out spin–orbit coupling."], "caution": "Some of these results are doubtful; see the notes after them.", "values": {"mean_surface_energy_J_per_m2": null, "work_function_eV": null}, "structure": {"cell": {"a": 7.517, "b": 14.083, "c": 8.956, "beta": 91.58}, "sites": [["Pd", "4e", -0.0042, 0.1325, 0.1923], ["Pd", "4e", 0.0854, 0.5639, 0.6064], ["Pd", "4e", 0.1524, 0.1708, 0.7015], ["Pd", "4e", 0.2269, 0.6929, 0.8241], ["Pd", "4e", 0.2897, 0.1778, 0.3948], ["Pd", "4e", 0.3348, 0.642, 0.1386], ["Pd", "4e", 0.3916, 0.0474, 0.1427], ["Pd", "4e", 0.4567, 0.0619, 0.6118], ["Pd", "4e", 0.4916, 0.6507, 0.6093], ["Te", "4e", 0.0417, 0.7487, 0.067], ["Te", "4e", 0.2062, 0.5053, 0.8882], ["Te", "4e", 0.253, 0.0041, 0.8537], ["Te", "4e", 0.4498, 0.2376, 0.142]], "relaxed_in": "r²SCAN", "starting_structure": "a measured one from the Crystallography Open Database", "slab": {"atoms": 52, "thickness_A": 14.1, "surface_cell": {"a": 7.52, "b": 8.96, "gamma": 91.6}}}, "ground_state": {"method": "r²SCAN", "program": "dft", "energy_above_hull_meV_per_atom": 7, "magnetic_order": "none"}, "notes_on_the_results": {"notes": ["More than 3.5 Å below the face, neighbouring atoms move 2.8 Å against each other as the slab relaxes, so it may no longer be a piece of this crystal. So its figures are unreliable, and none is given as a value.", "The cut breaks 25.3 Pd–Pd (2.81 to 3.29 Å) and 16.3 Pd–Te (2.65 to 3.09 Å) bonds per nm², besides 1.5 Pd–Te (3.64 Å) contacts, for the two new faces together."], "on_the_method": {"known_error": "None applies, since it gives no value."}}, "run_times": {"this_property": ["The learned potential PET-OMat, first guess at the structure, which DFT may not use (52 atoms): 11 s on 4 vCPUs (AMD EPYC).", "The learned potential PET-OMat, screening and relaxations of candidate slabs, 3 runs (at most 112 atoms): from 2.8 min (1 face) to 13 min (11 faces) on 16 vCPUs (AMD EPYC), summing to 19 min.", "r²SCAN relaxation in a fixed cell, 2 runs (104 atoms, 15 k-points, cell with vacuum): 2.8 min (6 steps) and 6.4 min (5 steps) on 16 vCPUs.", "r²SCAN single point, 2 runs: 3.7 min (104 atoms, 28 k-points, cell with vacuum) and 5.5 min (52 atoms, 280 k-points) on 16 vCPUs (AMD EPYC).", "r²SCAN single point, 2 runs: 8 s (52 atoms, 256 k-points) and 10 s (104 atoms, 32 k-points, cell with vacuum) on one H100 GPU.", "r²SCAN relaxation in a fixed cell, 3 runs (cell with vacuum): from 6.3 min (52 atoms, 25 k-points, 10 steps) to 12 min (104 atoms, 15 k-points, 13 steps) on 16 vCPUs (AMD EPYC), summing to 27 min.", "r²SCAN single point, 4 runs: from 3.2 min (52 atoms, 56 k-points, cell with vacuum) to 7.1 min (104 atoms, 32 k-points, cell with vacuum) on 16 vCPUs (AMD EPYC), summing to 17 min.", "Together these used 22 vCPU-hours and 18 s of an H100.", "These runs were for 5 cuts of its faces together."]}}